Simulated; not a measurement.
{"formula": "SrCa2BiN", "space_group": "P4/mmm", "property": "point defect", "of": {"defect": "N vacancy"}, "method": {"name": "HSE06 supercell at one k-point, with the atoms held where r²SCAN+rVV10 left them after a search in PBEsol, and corrected for its size", "program": "VASP 6.6.1, with our DFT code for the band gap and the permittivities, our DFT code for the step to the valence-band top, and pydefect 0.10.1 for the correction", "known_error": "Seven anion vacancies' levels were 0.5 eV from measured ones on average. Any check of this hybrid's levels against measurement, here or in the notes, used r²SCAN's step from the supercell's highest filled level to the valence-band top. None was repeated with the hybrid's own step, which is used here. That step is calculated in our DFT code, and is taken to be the same in VASP."}, "notes": ["Charges from +3 to +1 were calculated, in a supercell of 50 atoms whose images lie 11.1 Å apart. There, at one mean-value k-point, away from Γ, VASP relaxed five defect structures with PBEsol, and then, with r²SCAN+rVV10, the best at each charge that the defect held. A relaxation stops, often at its first step in the second functional, once it is predicted to gain under 4 meV more in the first or 8 meV in the second, and that gain is counted. One that runs out of steps may have up to 50 meV left. The size correction (after Kumagai and Oba) uses a static permittivity of 24 to 31 by axis, from our DFT code's perturbation theory with r²SCAN. That functional gives this crystal a direct gap of only 0.51 eV, so the permittivity is a rough one, from a coarse k-mesh that avoids the points of high symmetry.", "A shallow level's depth isn't the hybrid's own, since the model takes its mass and permittivity from the study in r²SCAN.", "The remaining notes are on the crystal's structure and ground state.", "The ground state's two gaps alone don't show whether spin–orbit coupling has inverted the bands.", "Without spin–orbit coupling, the gap in r²SCAN+rVV10 of a compound of Pb, Bi or Po can be far wider than the real one, as it is in PbTe and Bi₂Te₃.", "With spin–orbit coupling a gap in r²SCAN+rVV10 is usually too narrow, unless the bands are inverted, so it needn't be nearer the real one than the gap without."], "caution": "Some of these results are doubtful; see the notes after them.", "structure": {"cell": {"a": 4.905, "c": 5.155}, "sites": [["Sr", "1a", 0, 0, 0], ["Ca", "2e", 0, 0.5, 0.5], ["Bi", "1c", 0.5, 0.5, 0], ["N", "1b", 0, 0, 0.5]], "relaxed_in": "r²SCAN+rVV10", "starting_structure": "a calculated one from the Alexandria database"}, "values": {"host_band_gap_eV": 0.83, "stable_charges": [2, 1, 0], "further_charges_may_be_stable": true, "transition_levels": [{"charges": "+2/+1", "above_valence_band_eV": 0.43, "below_conduction_band_eV": 0.4}, {"charges": "+1/0", "above_valence_band_eV": 0.83, "below_conduction_band_eV": 0.0, "kind": "shallow donor"}]}, "ground_state": {"method": "r²SCAN+rVV10", "program": "our DFT code", "energy_above_hull_meV_per_atom": 20, "magnetic_order": "none"}, "notes_on_the_results": {"notes": ["VASP then ran HSE06 on two of the defect's structures and on the perfect cell, with the atoms held. Those are the states that were stable in r²SCAN or might become so, and the hybrid hasn't tested any other charge. The valence-band top is the perfect cell's highest level, moved by HSE06's own step from its k-point to the true top, and the gap of 0.8 eV is HSE06's by our DFT code. These values leave out spin–orbit coupling, which narrows the ground state's gap by 0.30 eV. The step from the perfect cell's highest filled level to the valence-band top is 0.47 eV, by two HSE06 runs in our DFT code on r²SCAN+rVV10's structures: the perfect supercell at its one k-point, and the crystal's own cell on a k-mesh. Having only one k-point shifts that level, usually downwards through the exact exchange, and counting the step from it cancels that error.", "As the Fermi level rises through the gap, the defect's charge goes from +2 to +1, then 0. (+2/+1) lies 0.43 eV above the valence-band top and 0.40 eV below the conduction-band bottom. (+1/0) is shallow: no supercell had that charge, and a hydrogen-like model with a calculated band mass of 0.23 free-electron masses binds it by under 0.01 eV. No negative state was found to be stable in the gap.", "Counting from the valence-band top, the study from r²SCAN+rVV10's energies, in the same gap, has (+2/+1) at 0.57 eV; (+1/0) shallow, under 0.01 eV from the conduction-band bottom by a hydrogen-like model.", "At a charge of +2, with one unpaired electron and 59% of the atoms' spin on two Sr and four Ca, its 4 nearest Ca (at first 2.45 Å away) move about 0.2 Å outwards, and its 2 nearest Sr (at first 2.58 Å away) move about 0.1 Å outwards. At a charge of +1, its 4 nearest Ca (at first 2.45 Å away) move about 0.15 Å outwards, and its 2 nearest Sr (at first 2.58 Å away) move about 0.1 Å outwards.", "No run was made at a charge of 0, so a deeper state there isn't ruled out. No run was made at a negative charge, since the search stops where PBEsol shows no level of the defect's own for more electrons, so such a state isn't ruled out."]}, "run_times": {"this_property": ["Our DFT code, r²SCAN single point, 2 runs (5 atoms): 6 s (5×5×5 k-mesh) and 8 s (320 k-points) on 4 vCPUs (AMD EPYC).", "Our DFT code, r²SCAN single point with band energies, 2 runs (5 atoms, 192 k-points): 6 s (bands at 3 k-points) and 10 s (bands at 113 k-points) on 4 vCPUs (AMD EPYC).", "Our DFT code, HSE06 single point (5 atoms, 128 k-points): 16 s on 16 vCPUs (Intel Xeon).", "Our DFT code, r²SCAN single point with band energies (5 atoms, 216 k-points, bands at 4 k-points): 5 s on 4 vCPUs (Intel Xeon).", "Our DFT code, r²SCAN DFPT permittivity and Born charges with their ground state (5 atoms, 5×5×5 k-mesh): 3.0 min on 4 vCPUs (Intel Xeon).", "Our DFT code, r²SCAN DFPT Γ-point phonons with their ground state (5 atoms, 5×5×5 k-mesh): 9.0 min on 4 vCPUs (Intel Xeon).", "pydefect, finite-size charge corrections, 10 runs: 2 to 3 s each on 4 vCPUs, summing to 22 s.", "Our DFT code, HSE06 single point of the perfect supercell for the step to the valence-band top (50 atoms, 1 k-point): 81 s on 16 vCPUs (Intel Xeon).", "Our DFT code, HSE06 single point with band edges for the step to the valence-band top (5 atoms, 125 k-points): 34 s on 16 vCPUs (Intel Xeon).", "Its runs, timed or not, include those on the perfect crystal, and the semilocal search for the defect's structures."]}}